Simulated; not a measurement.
{"formula": "Ti7Bi3", "space_group": "C2/m", "property": "Bader charges", "method": {"name": "r²SCAN, with Bader's analysis of the density", "program": "our DFT code", "known_error": "In our tests on over 100 crystals, our DFT code's and VASP's mean charges of an element differed by 0.01 e in the median, and by about 0.3 e at most, in perchlorates, where our DFT code's match a calculation with all the electrons."}, "notes": ["Sites are numbered by element in the order of the structure's list, and are given only where an element's atoms differ by 0.05 e or more.", "A Bader charge is not an oxidation state: in a salt it's usually smaller, and in an alloy it also counts how the atoms share the space.", "Our own script averages the atoms' charges, and gives any maximum of the density on a bond between two like atoms of a non-metal or metalloid to those atoms.", "Electrons between the atoms, as in an electride, count as an atom's unless the density has a maximum there.", "The values leave out spin–orbit coupling.", "The remaining notes are on the crystal's structure and ground state.", "r²SCAN can give a metal moments that are too large, or that the real one lacks, and can choose the wrong order."], "structure": {"cell": {"a": 16.044, "b": 4.036, "c": 6.28, "beta": 106.8}, "sites": [["Ti", "2a", 0, 0, 0], ["Ti", "4i", 0.1984, 0, 0.6038], ["Ti", "4i", 0.392, 0, 0.197], ["Ti", "4i", 0.4072, 0, 0.698], ["Bi", "2c", 0, 0, 0.5], ["Bi", "4i", 0.1906, 0, 0.1351]], "relaxed_in": "r²SCAN", "starting_structure": "a calculated one from the Alexandria database"}, "values": {"mean_charges_e": {"Ti": 0.64, "Bi": -1.49}, "charges_of_unlike_sites_e": {"Ti1": 0.58, "Ti2": 0.72, "Ti3": 0.63, "Ti4": 0.59}, "mean_basin_volumes_Å3": {"Ti": 14.9, "Bi": 30.1}}, "ground_state": {"method": "r²SCAN", "program": "our DFT code", "energy_above_hull_meV_per_atom": 88, "magnetic_order": "antiferromagnetic"}, "run_times": {"this_property": ["Our DFT code, r²SCAN single point with Bader charges (20 atoms, 270 k-points, spin-polarised): 3.2 min on 16 vCPUs (AMD EPYC)."]}}